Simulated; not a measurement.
{"formula": "LaRhIr2B2", "space_group": "Cmmm", "property": "electric field gradients and quadrupole couplings", "method": {"name": "r²SCAN", "program": "dft", "known_error": "These runs use's own PAW data, which differ from the ground state's."}, "notes": ["The gradients are for atoms at rest. Vzz is the tensor's principal value of largest size. A coupling is the size of eQVzz/h, for the isotope's tabulated quadrupole moment Q (Stone, IAEA, INDC(NDS)-0833, 2021).", "Spin–orbit coupling is left out, which can move the gradients at and beside Ir. In our tests it moved some heavy elements' by next to nothing, and Bi's in Bi₂Se₃ by over half."], "caution": "Some of these results are doubtful; see the notes after them.", "values": {"sites": {"La": {"Vzz_1e21_V_per_m2": 33.6, "asymmetry": 0.11, "isotope": "139La", "quadrupole_coupling_size_MHz": 168, "highest_NQR_line_MHz": 35.9}, "Rh": {"Vzz_1e21_V_per_m2": -1.85, "asymmetry": 0.67}, "Ir": {"Vzz_1e21_V_per_m2": -12.7, "asymmetry": 0.88, "Vzz_axis": "at 46° to its shortest bond (to B)", "isotope": "191Ir", "quadrupole_coupling_size_MHz": 251, "highest_NQR_line_MHz": 141}, "B": {"Vzz_1e21_V_per_m2": -0.17, "asymmetry": 0.63, "isotope": "11B", "quadrupole_coupling_size_MHz": 0.171, "highest_NQR_line_MHz": 0.091}}}, "structure": {"cell": {"a": 5.535, "b": 9.61, "c": 3.114}, "sites": [["La", "2a", 0, 0, 0], ["Rh", "2c", 0.5, 0, 0.5], ["Ir", "4f", 0.25, 0.25, 0.5], ["B", "4i", 0, 0.333, 0]], "relaxed_in": "r²SCAN", "starting_structure": "a guess, made by putting other elements into another crystal's structure, and relaxing or resizing it with learned potentials"}, "ground_state": {"method": "r²SCAN", "program": "dft", "energy_above_hull_meV_per_atom": 44, "magnetic_order": "none"}, "notes_on_the_results": {"notes": ["By Löwdin's projections in the DFT code, Ir's d orbitals hold 7.83 electrons, and dxy + dx²−y² − (dxz + dyz)/2 − dz² is +0.25, with z along the axis of Vzz. These counts move charge from anions to cations, so they compare only between sites with like neighbours, and to about 0.03 electron. A positive imbalance makes Vzz more positive, but uneven p orbitals, which aren't counted, often outweigh it.", "The gradient at Ir is less sure than the known error says.", "At La, Rh and B, a coarser mesh of k-points may change the gradient by up to a quarter, or by 0.04 × 10²¹ V/m² where it is small.", "Where the asymmetry is near 1, Vzz's sign and axis say little."]}, "run_times": {"this_property": ["r²SCAN single point with electric field gradients (6 atoms, 4,860 k-points): 3.6 min on 4 vCPUs (Intel Xeon).", "r²SCAN single point with electric field gradients on a coarser k-mesh as a check (6 atoms, 2,448 k-points): 34 s on 4 vCPUs (Intel Xeon).", "r²SCAN single point (6 atoms, 1,080 k-points): 23 s on 4 vCPUs (AMD EPYC).", "Together these used 18 vCPU-minutes."]}}